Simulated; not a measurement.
{"formula": "CeAu4Si2", "space_group": "Cmmm", "property": "optical response and colour of a metal", "method": {"name": "r²SCAN", "program": "dft", "known_error": "In our tests on 21 metals, its reflectance near 633 nm missed the measured one by 4 percentage points in the median, but by 19 to 28 in copper, TiN and AuAl₂, and in an earlier test by 38 in VN."}, "notes": ["The spectrum is that of independent particles, without local fields or spin–orbit coupling. The free electrons' damping isn't calculated, but taken as 0.1 eV. The transitions between bands are smeared by 0.1 eV, and their lifetimes, which would smooth peaks and dips, are left out.", "A reflectance is a flat surface's at normal incidence, and the colour is that of its mirror reflection in daylight. They and ε are means over polarisations. The film is free-standing and has that mean ε, and the sunlight is AM1.5G. The sphere is far smaller than the wavelength, and a value for a range is a mean over photon energy.", "r²SCAN puts the filled d bands of Au too high, so any transitions from them begin too low, in a true metal by some tenths of an eV. These are the figures of the magnetic order that is given, and can change much with that order. The plasma energy and colour can be far off if the moments are false. Correlation, which makes the electrons of a narrow f band heavier, is left out, so the real plasma energies are probably lower. r²SCAN misplaces the f levels of Ce, so the transitions from or to them are unreliable.", "The lowest plasmon is taken as the first energy at which ε₁ rises through zero with an ε₂ under 2, or under 5 if that zero is sharp. The strongest peak of energy loss can lie far higher. Over 8 eV ε₁ often grazes zero, so the plasmon can be many eV wide, and another zero could have counted. Its energy hasn't been tested against measurement.", "The remaining notes are on the crystal's structure and ground state.", "r²SCAN leaves the 4f electron of trivalent Ce at the Fermi level, which can make an insulator a metal. A partly filled 4f shell has several states in r²SCAN, and a calculation can end in one that is up to 0.1 eV per atom above the lowest.", "r²SCAN can give a metal moments that are too large, or that the real one lacks, and can choose the wrong order."], "caution": "The crystal's structure or ground state is in some doubt; see the notes after the results.", "values": {"unscreened_plasma_energy_of_free_electrons_eV": 5.08, "least_unscreened_plasma_energy_over_polarisations_eV": 4.62, "polarisation_of_plasmon_and_onset": "along a", "lowest_plasmon_eV": 13.33, "interband_onset_eV": null, "reflectance_percent": {"450 nm": 48, "550 nm": 53, "633 nm": 54, "650 nm": 55}, "permittivity_at_633_nm": {"ε1": -2.6, "ε2": 16}, "interband_ε2": {"0.5 eV": 50, "0.75 eV": 44, "1 eV": 35, "1.25 eV": 30, "1.5 eV": 20, "2 eV": 15, "3 eV": 12, "5 eV": 6.5}, "plasmonic_quality_−ε1/ε2_at_633_nm": 0.17, "colour_CIELAB": {"L*": 77, "a*": 0, "b*": 4, "C*": 4}, "sunlight_absorbed_by_an_opaque_piece_percent": 39, "daylight_through_a_10_nm_film_percent": 29, "width_of_hyperbolic_range_eV": 0.0, "absorption_of_a_small_sphere_in_water_um2_per_um3": {"400 to 700 nm": 18, "700 to 1350 nm": 5.7}, "mean_interband_ε2_from_800_to_2500_nm": 35}, "structure": {"cell": {"a": 4.385, "b": 13.661, "c": 4.396}, "sites": [["Ce", "2a", 0, 0, 0], ["Au", "4i", 0, 0.3253, 0], ["Au", "4j", 0, 0.1742, 0.5], ["Si", "4j", 0, 0.413, 0.5]], "relaxed_in": "r²SCAN", "starting_structure": "a calculated one from the Materials Project"}, "ground_state": {"method": "r²SCAN", "program": "dft", "energy_above_hull_meV_per_atom": 0, "magnetic_order": "ferromagnetic", "kind_of_order_is_decided_in_this_method": false}, "notes_on_the_results": {"notes": ["The free electrons' plasma energy is 5.08 eV (5.4 along a, 4.6 along b and 5.2 along c). The plasmon is given for light polarised along a, where the crystal conducts best. That polarisation's ε₁ first rises through zero at 2.08 eV, but with an ε₂ of 15 that is too damped to count as a plasmon. The lowest zero that is sharp, or has little loss, is the plasmon at 13.33 eV.", "For light polarised along a, the ε₂ of the transitions between bands is already over 1 at 0.3 eV, the lowest energy that is looked at, so no onset is given. A clear window, in which it stays under 1 just above the plasmon, is looked for only where the plasmon lies under 5 eV.", "At 633 nm, by axis, ε is −1.0 + 16i along a, −7.6 + 15i along b and 0.90 + 16i along c. Depending on the polarisation, it reflects 51% along a, 61% along b and 49% along c, a contrast of 12 points.", "The absorption of a small sphere of it in water has no strong, clear peak between 0.5 and 5 eV, but rises to 74 μm² per μm³ by 5 eV. The sphere's plasmon needs ε₁ near −3.5 and a small ε₂.", "From 1.89 eV to 3.26 eV, ε₁ is negative for one polarisation and positive for another, and that is the widest of several such stretches. But to count as hyperbolic it has to be larger in size than ε₂ in both, and no such range is 0.05 eV wide. Within that stretch it comes nearest at 3.08 eV, where ε is 0.36 + 13i along a, −2.5 + 9.0i along b and 2.9 + 16i along c.", "The remaining notes are on the crystal's structure and ground state.", "The magnetic order is undecided, since the lowest states are too close to rank with confidence."]}, "run_times": {"this_property": ["r²SCAN single point with independent-particle optics (7 atoms, 768 k-points, 51 empty bands, spin-polarised): 12 min on 16 vCPUs (AMD EPYC)."]}}